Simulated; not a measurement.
{"formula": "K2SiO3", "space_group": "P2_1/c", "property": "relaxed structure and ground state", "method": {"name": "PBE+D3", "program": "dft", "in_general": "The crystal is relaxed with density functional theory in a plane-wave PAW code, using PBE+D3, with spin. That is PBE, a GGA functional, with the D3(BJ) correction for dispersion forces. DFT starts from a learned potential's guess (PET-MAD or PET-OMat) where that lies near the starting structure, and from the starting structure too where the guess goes far. A few collinear magnetic orders are tried wherever a moment survives, and the relaxation keeps the starting symmetry unless such an order lowers it. All this is at 0 K, for perfectly ordered crystals, without zero-point energy, spin–orbit coupling or a Hubbard U."}, "values": {"volume_Å3_per_atom": 16.73, "density_g_per_cm3": 2.55, "formation_energy_eV_per_atom": -2.407, "band_gap_eV": 3.99, "least_direct_gap_eV": 4.0, "magnetic_order": "none"}, "structure": {"cell": {"a": 6.27, "b": 12.791, "c": 15.736, "beta": 107.36}, "sites": [["K", "4e", 0.0216, 0.1144, 0.4184], ["K", "4e", 0.1123, 0.1167, 0.8602], ["K", "4e", 0.1137, 0.697, 0.3006], ["K", "4e", 0.2725, 0.5848, 0.5286], ["K", "4e", 0.3444, 0.5039, 0.78], ["K", "4e", 0.4218, 0.6434, 0.9964], ["Si", "4e", 0.1734, 0.1179, 0.6361], ["Si", "4e", 0.2732, 0.1513, 0.1019], ["Si", "4e", 0.4712, 0.2462, 0.2872], ["O", "4e", 0.0628, 0.584, 0.8511], ["O", "4e", 0.0999, 0.0626, 0.1142], ["O", "4e", 0.1303, 0.2348, 0.5831], ["O", "4e", 0.273, 0.7315, 0.6556], ["O", "4e", 0.2864, 0.0391, 0.5817], ["O", "4e", 0.3067, 0.1957, 0.3381], ["O", "4e", 0.3538, 0.1415, 0.7381], ["O", "4e", 0.3941, 0.1301, 0.0269], ["O", "4e", 0.4738, 0.1695, 0.2]], "relaxed_in": "PBE+D3", "starting_structure": "a measured one from the Crystallography Open Database", "before_relaxation": {"space_group": "P2_1/c", "cell": {"a": 6.27, "b": 12.808, "c": 15.788, "beta": 107.47}, "sites": [["K", "4e", 0.0203, 0.1136, 0.4194], ["K", "4e", 0.1092, 0.1185, 0.8619], ["K", "4e", 0.1189, 0.6938, 0.3005], ["K", "4e", 0.2738, 0.5856, 0.5283], ["K", "4e", 0.3442, 0.5062, 0.7802], ["K", "4e", 0.4253, 0.645, 0.9961], ["Si", "4e", 0.1718, 0.1206, 0.6372], ["Si", "4e", 0.2729, 0.1506, 0.1034], ["Si", "4e", 0.467, 0.245, 0.2875], ["O", "4e", 0.0604, 0.5869, 0.8501], ["O", "4e", 0.1018, 0.0627, 0.1131], ["O", "4e", 0.1327, 0.2363, 0.5846], ["O", "4e", 0.28, 0.7324, 0.655], ["O", "4e", 0.2825, 0.0426, 0.5838], ["O", "4e", 0.3049, 0.1966, 0.3375], ["O", "4e", 0.3492, 0.1441, 0.7373], ["O", "4e", 0.3991, 0.1306, 0.0325], ["O", "4e", 0.4681, 0.1689, 0.2026]]}}, "measured": ["Measured at an unlisted temperature: a = 6.270 Å, b = 12.808 Å, c = 15.788 Å and β = 107.47° (Revue de Chimie Minerale 18, 593, 1981; COD 1530995). The relaxed volume is 0.4% smaller. In the measured cell, the relaxed fractional coordinates put every atom within 0.09 Å of its measured place."], "notes_on_the_results": {"notes": ["Relaxed K₂SiO₃: space group P2_1/c, 72 atoms in the primitive cell, 16.73 Å³ per atom, 2.55 g/cm³", "Neighbours: K1 has 6 O at 2.69 to 2.91 Å. K2 has 6 O (5 at 2.70 to 2.80 and 1 at 3.20 Å). K3 has 6 O at 2.61 to 2.95 Å [2 more O at 3.49 to 3.55 Å]. K4 has 5 O at 2.56 to 2.85 Å [1 more O at 3.48 Å]. K5 has 6 O at 2.57 to 2.79 Å [1 more O at 3.46 Å]. K6 has 8 O at 2.74 to 3.59 Å, 2 K at 3.36 and 3.45 Å and 1 Si at 3.52 Å [1 more O at 4.11 Å]. Si1, Si2 and Si3 have 4 O at 1.60 to 1.69 Å [SiO₄ tetrahedron, angles 103 to 118°]. O1, O5 and O6 have 1 Si at 1.61 to 1.62 Å and 5 K at 2.57 to 3.20 Å. O2 has 1 Si at 1.62 Å and 5 K at 2.72 to 2.76 Å. O3 has 2 Si at 1.69 Å (133° apart) and 5 K (2 at 2.85 to 2.91 and 3 at 3.48 to 3.59 Å). O4 has 1 Si at 1.61 Å and 5 K (4 at 2.71 to 2.90 and 1 at 3.33 Å). O7 and O9 have 2 Si at 1.69 Å (130 to 131° apart) and 2 K at 2.61 to 2.80 Å. O8 has 1 Si at 1.60 Å and 4 K at 2.56 to 3.18 Å. The shortest Si–Si distance is 3.06 Å and K–Si 3.23 Å.", "Formation energy: −2.407 eV per atom, from bcc K (space group Im-3m), Si (space group Fd-3m) and O₂ molecules.", "Magnetism: no moments survive from a start with parallel spins.", "Band gap (PBE+D3): 3.99 eV, indirect, from the zone-boundary point k = (0, 0.5, 0.5) to Γ. The least direct gap is 4.00 eV, at Γ. Here k is in the reciprocal axes of the conventional cell."]}, "run_times": {"this_calculation": ["The learned potential PET-MAD, first guess at the structure, which DFT may not use (72 atoms): 20 s on 4 vCPUs (AMD EPYC).", "PBE+D3 single point, 2 runs (72 atoms): 59 s (45 k-points) and 95 s (8 k-points, spin-polarised) on 16 vCPUs (Intel Xeon).", "PBE+D3 relaxation (72 atoms, 8 k-points, 6 steps): 34 s on 16 vCPUs (AMD EPYC).", "PBE+D3 single point with band energies, 2 runs (72 atoms, 8 k-points): 56 s (bands at 20 k-points) and 1.7 min (bands at 37 k-points) on 16 vCPUs.", "s-dftd3, D3 dispersion energies at several volumes (72 atoms): 1 s on 4 vCPUs (AMD EPYC).", "Together these used 93 vCPU-minutes."]}}